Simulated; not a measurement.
{"formula": "Mg5Pd2Ag", "space_group": "Pbam", "property": "relaxed structure and formation energy", "method": {"name": "r²SCAN", "program": "dft", "known_error": "On alloys and other crystals with few anions or none in our tests, it missed measured formation enthalpies by 0.05 eV per atom and volumes by 1.5% on average. Its competing phases and elements may have used any of our builds. Put on one zero, their energies agreed within 0.13 meV per atom in nine of ten, but about one magnetic run in fifty ended in another state."}, "notes": ["A learned potential took the relaxation's first steps, and DFT finished it. No distortion of lower symmetry was looked for, except any that an order of spins or orbitals brings, so the crystal may be unstable against one.", "The hull is built from a list of measured and predicted phases of these elements, in the same method. Most of those were relaxed by a learned potential and then loosely by DFT, which in a few left the potential's cell as it was.", "In our tests the cohesive energies of 22 transition metals missed by 0.4 eV per atom on average, and a compound carries its elements' errors in proportion.", "The states at the Fermi level are averaged over about 0.1 eV.", "A label such as Mg1 counts that element's sites, in the structure's order.", "The formation energy is relative to hcp Mg, fcc Pd (ferromagnetic in r²SCAN, unlike the real metal; the moments lower that metal by about 10 meV per Pd atom) and fcc Ag.", "Our list of phases has no other structure of this formula, so none was compared."], "structure": {"cell": {"a": 5.692, "b": 11.166, "c": 4.421}, "sites": [["Mg", "2a", 0, 0, 0], ["Mg", "4g", 0.1009, 0.2626, 0], ["Mg", "4h", 0.187, 0.6123, 0.5], ["Pd", "4h", 0.1734, 0.8638, 0.5], ["Ag", "2c", 0, 0.5, 0]], "relaxed_in": "r²SCAN", "before_relaxation": {"source": "a calculated one from the Alexandria database", "space_group": "Pbam", "cell": {"a": 5.73, "b": 11.253, "c": 4.458}, "sites": [["Mg", "2a", 0, 0, 0], ["Mg", "4g", 0.1011, 0.2624, 0], ["Mg", "4h", 0.1871, 0.6123, 0.5], ["Pd", "4h", 0.1718, 0.8639, 0.5], ["Ag", "2c", 0, 0.5, 0]]}}, "values": {"formation_energy_eV_per_atom": -0.408, "energy_above_hull_meV_per_atom": 41, "cohesive_energy_eV_per_atom": 2.86, "band_gap_eV": 0.0, "states_at_fermi_level_per_eV_per_atom": 0.32, "unenhanced_sommerfeld_coefficient_mJ_per_K2_per_mol_of_atoms": 0.75, "density_g_per_cm3": 5.23, "volume_Å3_per_atom": 17.56, "magnetic_order": "none", "dimensions_of_bonding": 3, "is_polar": false, "nearest_neighbours_Å": {"Mg–Ag": 2.71, "Mg–Pd": 2.78}, "neighbours": {"Mg1": "2 Ag at 2.85 Å, 4 Pd at 2.86 Å and 6 Mg (2 at 2.99 and 4 at 3.10 Å)", "Mg2": "1 Ag at 2.71 Å, 4 Pd (2 at 2.80 and 2 at 3.05 Å) and 7 Mg at 2.86 to 3.09 Å", "Mg3": "2 Ag at 2.76 Å, 4 Pd at 2.78 to 2.94 Å and 7 Mg at 3.03 to 3.29 Å", "Pd": "10 Mg at 2.78 to 3.05 Å and 2 Ag at 3.26 Å", "Ag": "8 Mg (2 at 2.71, 4 at 2.76 and 2 at 2.85 Å) and 4 Pd at 3.26 Å"}, "shortest_distances_of_other_pairs_Å": {"Pd–Pd": 3.63}, "lowest_mixture_of_other_formulas": [{"formula": "Mg2Pd", "space_group": "Fd-3m", "share_of_atoms": 0.75, "formation_energy_eV_per_atom": -0.528, "structure_is_from": "the Materials Project"}, {"formula": "MgAg", "space_group": "Pm-3m", "share_of_atoms": 0.25, "formation_energy_eV_per_atom": -0.211, "structure_is_from": "the Materials Project"}], "energy_above_that_mixture_meV_per_atom": 41}, "notes_on_the_results": {"notes": ["No lower state came from starting with parallel spins."]}, "run_times": {"relaxation_and_ground_state": ["The learned potential PET-MAD, first guess at the structure, which DFT may not use (16 atoms): 8 s on 4 vCPUs (Intel Xeon).", "r²SCAN single point, 2 runs (16 atoms): 40 s (32 k-points, spin-polarised) and 44 s (126 k-points, light settings) on 4 vCPUs (Intel Xeon).", "r²SCAN single point, 3 runs (16 atoms): from 7 s (288 k-points) to 16 s (126 k-points, spin-polarised, light settings) on 16 vCPUs, summing to 35 s.", "r²SCAN relaxation, 2 runs (16 atoms, 5 steps): 23 s (140 k-points) and 34 s (288 k-points) on 16 vCPUs (Intel Xeon).", "r²SCAN single point with band energies (16 atoms, 168 k-points, bands at 177 k-points): 15 s on 16 vCPUs (Intel Xeon).", "Together these used 35 vCPU-minutes."]}}